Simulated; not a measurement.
{"formula": "Fe11Si5", "space_group": "Pm-3m", "property": "a calculation that gave no result", "of": {"calculation": "the phonons' Boltzmann equation", "settings": {"functional": "r2SCAN", "temperature": 300, "grain": 100}}, "method": {"name": "the phonons' Boltzmann equation, for the crystal as relaxed in r²SCAN", "program": "dft"}, "notes": ["The remaining notes are on the crystal's structure and ground state.", "r²SCAN puts the magnetic metals Cr, Fe and Co too low in energy beside many of their compounds, so one that has been made can seem unstable, most of all where that element is among its competing phases.", "r²SCAN can give a metal moments that are too large, or that the real one lacks, and can choose the wrong order."], "caution": "The crystal's structure or ground state is in some doubt; see the notes after the results.", "structure": {"cell": {"a": 5.536}, "sites": [["Fe", "3c", 0, 0.5, 0.5], ["Fe", "8g", 0.2471, 0.2471, 0.2471], ["Si", "1a", 0, 0, 0], ["Si", "1b", 0.5, 0.5, 0.5], ["Si", "3d", 0.5, 0, 0]], "relaxed_in": "r²SCAN", "starting_structure": "a calculated one from the Materials Project"}, "ground_state": {"method": "r²SCAN", "program": "dft", "energy_above_hull_meV_per_atom": 64, "magnetic_order": "ferromagnetic", "kind_of_order_is_decided_in_this_method": false}, "notes_on_the_results": {"notes": ["The conductivity isn't settled, since in 2 of the first 2 pairs of displaced supercells the electrons settled with other magnetic moments than the crystal's at rest. The supercells have other k-points and another smearing than the ground state, which can change a metal's moments too.", "The remaining notes are on the crystal's structure and ground state.", "The magnetic order is undecided, since the lowest states are too close to rank with confidence."]}, "run_times": {"this_calculation": ["Drawing of randomly displaced supercells: 1 s on 4 vCPUs (AMD EPYC).", "r²SCAN single point, with its SCF unconverged, 4 runs (spin-polarised): from 16 min (48 atoms, 48 k-points) to 44 min (80 atoms, 24 k-points) on 16 vCPUs (AMD EPYC), summing to 1.9 h.", "r²SCAN single point, 4 runs (spin-polarised): from 33 min (48 atoms, 48 k-points) to 74 min (80 atoms, 24 k-points) on 32 vCPUs (Intel Xeon), summing to 3.2 h.", "Together these used 134 vCPU-hours."]}}